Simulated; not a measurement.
{"material": "amorphous Zn₀.₉Ga₀.₁O₀.₇₆N₀.₁₉ on GaN", "family": "amorphous insulators on GaN and silicon carbide", "design": {"channel": "GaN", "host": "Zn", "guest": "Ga", "share": 0.1, "nitrogen": 0.2}, "what": "one cell of amorphous Zn₀.₉Ga₀.₁O₀.₇₆N₀.₁₉", "formula": "Ga7Zn63N13O54", "method": "Quenched from the melt with the learned potential PET-MAD, which also gave the vibrations, and relaxed with its cell in r²SCAN (our DFT code). The gap with vibrations is from one snapshot, so its difference from the gap at rest is noisy. A gap is at Γ. It passes over one filled level for every 20 anions, and up to as many empty ones that are spread over fewer than ten atoms. The optical permittivity is from r²SCAN in VASP.", "check_against_measurements": {"summary": "Barriers for holes were compared with 18 photoemission values from three groups, mostly of simple oxides on GaN. A change of insulator within one group's values was 0.63 eV off, against 1.03 eV for predicting no change, but among the metal oxides alone it was hardly better than predicting no change. Barriers for electrons failed the same check (1.6 eV off, no better than no change), and oxynitrides, the interface's own dipole and the other properties are unchecked.", "properties": {"barrier for holes": {"bar": "missed, with an error in a change of 0.63 eV, where 0.5 was allowed and predicting no change gives 1.03", "least_change_taken_as_resolved": "0.65 eV"}}, "failed": {"barrier for electrons": "an error in a change of 1.63 eV, against a bar of 0.50 and 1.60 for predicting no change"}}, "known_limit": "Against 12 measured cases on GaN and SiC, ten of this method's conduction edges were within about 0.8 eV, as often high as low. MgO's was about 3 eV too low, and that of an oxide of Al and Ti 1.5 eV too high. So a change in the barrier for electrons between insulators was no better than predicting none.", "caveats": ["By our own rule, a cell is partly crystallised if its cations' strongest Bragg peak is over half a perfect crystal's. Glassy ones have 0.15 to 0.4 of it, and some lie between.", "The hybrid's gaps of these glasses can miss those of real films by about 2 eV either way. Silica's is 9.9 eV against a measured 8.9 (Afanas'ev and Stesmans, 2000), and MgO's barriers on GaN are 2.3 eV for holes and 0.1 for electrons, against a measured 1.2 and 2.8 (Supardan and colleagues, 2019)."], "quench_ps": 14.7, "partly_crystallised": false, "density_g_cm3": 5.031, "optical_permittivity_zz": 4.625, "gap_ev": {"r2scan": 0.977, "hse06": 1.98, "dielectric_dependent_pbe0": 2.416, "dielectric_dependent_pbe0_with_vibrations": 2.372}, "cations": {"Ga": {"anions_around": 3.857, "median_bond_angstrom": 1.883}, "Zn": {"anions_around": 3.587, "median_bond_angstrom": 1.967}}, "largest_force_left_ev_angstrom": 0.024, "structure_from_learned_potential": {"lattice_angstrom": [[12.365, 0.0, 0.0], [0.0, 12.365, 0.0], [0.0, 0.0, 12.365]], "sites_fractional": [["O", 0.729, 0.9954, 0.1867], ["Zn", 0.2974, 0.3616, 0.8089], ["O", 0.2735, 0.1965, 0.1309], ["Zn", 0.8138, 0.6221, 0.2092], ["O", 0.9711, 0.7103, 0.4354], ["O", 0.3964, 0.2641, 0.3522], ["O", 0.5691, 0.8469, 0.298], ["O", 0.0954, 0.7001, 0.1507], ["O", 0.9915, 0.4832, 0.5288], ["N", 0.2659, 0.9438, 0.712], ["Zn", 0.0896, 0.227, 0.7409], ["O", 0.7686, 0.6415, 0.5826], ["Zn", 0.2634, 0.0757, 0.2299], ["Zn", 0.533, 0.3363, 0.9955], ["Ga", 0.2945, 0.466, 0.0523], ["Zn", 0.7227, 0.4726, 0.4114], ["N", 0.9569, 0.1316, 0.1659], ["Zn", 0.1145, 0.9865, 0.7143], ["N", 0.1431, 0.4847, 0.0203], ["Zn", 0.9361, 0.2118, 0.0377], ["O", 0.9412, 0.2736, 0.7], ["Zn", 0.8488, 0.9736, 0.5123], ["Zn", 0.8937, 0.9656, 0.8817], ["Zn", 0.8261, 0.1633, 0.7167], ["Zn", 0.2357, 0.4244, 0.5725], ["Zn", 0.0304, 0.8605, 0.3946], ["Zn", 0.4812, 0.6269, 0.02], ["N", 0.3551, 0.8493, 0.4711], ["Zn", 0.4481, 0.5677, 0.4533], ["O", 0.5225, 0.4578, 0.5222], ["Zn", 0.5625, 0.9794, 0.2047], ["Zn", 0.5098, 0.4588, 0.2131], ["O", 0.9988, 0.9677, 0.498], ["Zn", 0.3623, 0.6277, 0.2139], ["Zn", 0.891, 0.6089, 0.9689], ["N", 0.1672, 0.2797, 0.8622], ["Zn", 0.4467, 0.116, 0.3941], ["N", 0.9342, 0.3468, 0.9655], ["Zn", 0.0221, 0.9893, 0.1559], ["Zn", 0.2546, 0.2334, 0.4238], ["O", 0.6602, 0.4373, 0.9893], ["O", 0.185, 0.9613, 0.1418], ["Zn", 0.5047, 0.6461, 0.7958], ["O", 0.7862, 0.1028, 0.5661], ["O", 0.6806, 0.2403, 0.7099], ["O", 0.4232, 0.2902, 0.7194], ["O", 0.0143, 0.6917, 0.9402], ["O", 0.7622, 0.3693, 0.5187], ["O", 0.1113, 0.1212, 0.6374], ["O", 0.7402, 0.1877, 0.3179], ["Zn", 0.6969, 0.7614, 0.9012], ["Zn", 0.6096, 0.7316, 0.2024], ["O", 0.1911, 0.6703, 0.5632], ["Zn", 0.6248, 0.5955, 0.6065], ["Zn", 0.7213, 0.165, 0.9455], ["Zn", 0.6758, 0.3871, 0.6589], ["Zn", 0.0507, 0.5135, 0.1427], ["O", 0.9565, 0.893, 0.2628], ["Ga", 0.2573, 0.7331, 0.4479], ["Ga", 0.0439, 0.4052, 0.4126], ["Zn", 0.4747, 0.8405, 0.9776], ["O", 0.6173, 0.4069, 0.3194], ["Zn", 0.3698, 0.0392, 0.7797], ["O", 0.8065, 0.4517, 0.7367], ["Zn", 0.8127, 0.2309, 0.4501], ["O", 0.5295, 0.6094, 0.1693], ["O", 0.9644, 0.2729, 0.4064], ["O", 0.3288, 0.6146, 0.38], ["Ga", 0.8287, 0.6972, 0.4616], ["Ga", 0.0828, 0.3741, 0.9432], ["O", 0.5, 0.0766, 0.7001], ["N", 0.2958, 0.4742, 0.6978], ["O", 0.3267, 0.8556, 0.9343], ["Zn", 0.0327, 0.764, 0.7973], ["Zn", 0.6215, 0.7965, 0.4323], ["O", 0.4998, 0.9599, 0.0661], ["Zn", 0.6773, 0.5071, 0.8559], ["Zn", 0.8978, 0.3945, 0.6056], ["N", 0.5781, 0.5186, 0.7335], ["N", 0.5756, 0.1979, 0.9368], ["O", 0.7589, 0.7657, 0.168], ["O", 0.1577, 0.7801, 0.3479], ["O", 0.5442, 0.693, 0.513], ["O", 0.8786, 0.5336, 0.1051], ["Zn", 0.4296, 0.7775, 0.5835], ["Zn", 0.0411, 0.6291, 0.5607], ["N", 0.3424, 0.4641, 0.1999], ["Zn", 0.5204, 0.3307, 0.4262], ["O", 0.3677, 0.3646, 0.9629], ["Zn", 0.2699, 0.222, 0.9773], ["Zn", 0.7837, 0.8977, 0.0677], ["N", 0.5516, 0.7209, 0.9226], ["Zn", 0.0081, 0.7879, 0.0642], ["Zn", 0.8834, 0.3511, 0.8241], ["Zn", 0.1714, 0.6335, 0.9565], ["Zn", 0.806, 0.8787, 0.2799], ["Zn", 0.2339, 0.466, 0.3159], ["O", 0.7539, 0.8978, 0.9175], ["O", 0.78, 0.6325, 0.8658], ["Zn", 0.0645, 0.6527, 0.3104], ["Ga", 0.2908, 0.8197, 0.7955], ["Zn", 0.0911, 0.0927, 0.4903], ["Zn", 0.3031, 0.965, 0.5615], ["Zn", 0.4495, 0.4441, 0.675], ["Zn", 0.2737, 0.9745, 0.0156], ["Zn", 0.6516, 0.2786, 0.2246], ["O", 0.3932, 0.7275, 0.7213], ["O", 0.8473, 0.1205, 0.8715], ["Zn", 0.6316, 0.1265, 0.6046], ["O", 0.521, 0.3111, 0.1506], ["Zn", 0.4036, 0.8669, 0.3217], ["O", 0.1564, 0.125, 0.3486], ["Zn", 0.4908, 0.089, 0.9906], ["O", 0.7615, 0.6123, 0.3541], ["Zn", 0.3687, 0.2949, 0.201], ["O", 0.4171, 0.023, 0.2773], ["O", 0.5408, 0.189, 0.4968], ["O", 0.3561, 0.7801, 0.2006], ["O", 0.3304, 0.6056, 0.0071], ["Zn", 0.0254, 0.1904, 0.2897], ["N", 0.1931, 0.3726, 0.4424], ["Zn", 0.8447, 0.6089, 0.7196], ["O", 0.0051, 0.9159, 0.7888], ["O", 0.7623, 0.2361, 0.0976], ["N", 0.0727, 0.4994, 0.2937], ["Ga", 0.8077, 0.1265, 0.2002], ["O", 0.9416, 0.9194, 0.0344], ["O", 0.3407, 0.0869, 0.9273], ["Zn", 0.2474, 0.6183, 0.7008], ["Zn", 0.4133, 0.1837, 0.6085], ["O", 0.3229, 0.1102, 0.5079], ["O", 0.1894, 0.7108, 0.814], ["Zn", 0.5417, 0.2111, 0.79], ["Zn", 0.2049, 0.8078, 0.1931], ["O", 0.9798, 0.666, 0.6949], ["O", 0.7726, 0.8444, 0.4395], ["Zn", 0.7995, 0.397, 0.0445]]}, "structure_after_r2scan": {"lattice_angstrom": [[12.432, 0.028, 0.186], [0.028, 12.09, 0.258], [0.186, 0.258, 12.421]], "sites_fractional": [["O", 0.7257, 0.0067, 0.1772], ["Zn", 0.3047, 0.3499, 0.8043], ["O", 0.2622, 0.2033, 0.1346], ["Zn", 0.7968, 0.6177, 0.2234], ["O", 0.9631, 0.7171, 0.4373], ["O", 0.3922, 0.2706, 0.3511], ["O", 0.5626, 0.8522, 0.2963], ["O", 0.082, 0.7007, 0.1559], ["O", 0.9795, 0.4841, 0.5152], ["N", 0.2653, 0.9457, 0.7146], ["Zn", 0.0934, 0.2271, 0.7421], ["O", 0.7704, 0.6637, 0.6025], ["Zn", 0.2565, 0.0749, 0.232], ["Zn", 0.5225, 0.322, 0.995], ["Ga", 0.3207, 0.4721, 0.0318], ["Zn", 0.6952, 0.4744, 0.4245], ["N", 0.9599, 0.1541, 0.1581], ["Zn", 0.1133, 0.9873, 0.7079], ["N", 0.1685, 0.4923, 0.0115], ["Zn", 0.9365, 0.271, 0.0561], ["O", 0.9467, 0.273, 0.6954], ["Zn", 0.85, 0.9702, 0.509], ["Zn", 0.9011, 0.9781, 0.8831], ["Zn", 0.8261, 0.1645, 0.7062], ["Zn", 0.2384, 0.4281, 0.5718], ["Zn", 0.0338, 0.8739, 0.398], ["Zn", 0.5452, 0.5962, 0.0204], ["N", 0.3483, 0.8462, 0.4686], ["Zn", 0.4582, 0.5821, 0.4544], ["O", 0.5298, 0.4598, 0.5156], ["Zn", 0.5586, 0.9847, 0.1945], ["Zn", 0.5058, 0.4544, 0.2147], ["O", 0.0002, 0.9716, 0.5105], ["Zn", 0.3724, 0.6333, 0.2087], ["Zn", 0.8987, 0.5549, 0.9718], ["N", 0.1701, 0.2746, 0.8626], ["Zn", 0.4437, 0.1155, 0.3887], ["N", 0.9484, 0.393, 0.9547], ["Zn", 0.0242, 0.0035, 0.1456], ["Zn", 0.251, 0.2279, 0.431], ["O", 0.624, 0.4518, 0.9932], ["O", 0.184, 0.9637, 0.1416], ["Zn", 0.4782, 0.6265, 0.8217], ["O", 0.7877, 0.1012, 0.5628], ["O", 0.6787, 0.2319, 0.7036], ["O", 0.4277, 0.2837, 0.7141], ["O", 0.997, 0.68, 0.9418], ["O", 0.7595, 0.3673, 0.5201], ["O", 0.1185, 0.129, 0.633], ["O", 0.7476, 0.1885, 0.316], ["Zn", 0.7154, 0.7607, 0.896], ["Zn", 0.6135, 0.7409, 0.2025], ["O", 0.188, 0.6557, 0.5573], ["Zn", 0.6269, 0.6171, 0.6277], ["Zn", 0.7289, 0.1689, 0.9406], ["Zn", 0.6708, 0.3871, 0.6648], ["Zn", 0.0981, 0.5233, 0.1453], ["O", 0.9537, 0.9348, 0.278], ["Ga", 0.2545, 0.7275, 0.4428], ["Ga", 0.048, 0.3997, 0.4139], ["Zn", 0.4775, 0.8175, 0.9754], ["O", 0.6143, 0.4059, 0.3158], ["Zn", 0.3678, 0.0375, 0.7824], ["O", 0.8027, 0.4405, 0.7411], ["Zn", 0.8125, 0.233, 0.4489], ["O", 0.5382, 0.6137, 0.1777], ["O", 0.9747, 0.2551, 0.4171], ["O", 0.3359, 0.6115, 0.377], ["Ga", 0.8211, 0.7025, 0.4684], ["Ga", 0.0989, 0.3841, 0.9357], ["O", 0.5026, 0.0677, 0.6992], ["N", 0.2978, 0.4723, 0.6957], ["O", 0.3281, 0.838, 0.9387], ["Zn", 0.0179, 0.7597, 0.7919], ["Zn", 0.6187, 0.8061, 0.4297], ["O", 0.4862, 0.9433, 0.0662], ["Zn", 0.6767, 0.5102, 0.852], ["Zn", 0.8902, 0.3963, 0.6054], ["N", 0.576, 0.5126, 0.7345], ["N", 0.5823, 0.1912, 0.934], ["O", 0.7649, 0.7747, 0.1787], ["O", 0.1508, 0.7792, 0.3498], ["O", 0.5448, 0.7013, 0.5204], ["O", 0.8328, 0.522, 0.1186], ["Zn", 0.4207, 0.7789, 0.5872], ["Zn", 0.0366, 0.6248, 0.5583], ["N", 0.3467, 0.4722, 0.1864], ["Zn", 0.5093, 0.3329, 0.429], ["O", 0.3687, 0.3463, 0.9587], ["Zn", 0.2672, 0.2108, 0.9799], ["Zn", 0.7836, 0.9025, 0.0658], ["N", 0.5716, 0.7163, 0.9134], ["Zn", 0.9973, 0.7812, 0.0554], ["Zn", 0.894, 0.3381, 0.8264], ["Zn", 0.1474, 0.6274, 0.9326], ["Zn", 0.8096, 0.8903, 0.2791], ["Zn", 0.2445, 0.4684, 0.3179], ["O", 0.7629, 0.9037, 0.9165], ["O", 0.7892, 0.6192, 0.8738], ["Zn", 0.0503, 0.6515, 0.3184], ["Ga", 0.2901, 0.8181, 0.8005], ["Zn", 0.0584, 0.1216, 0.4951], ["Zn", 0.2961, 0.9614, 0.5609], ["Zn", 0.4516, 0.4464, 0.6706], ["Zn", 0.2964, 0.9573, 0.0304], ["Zn", 0.6338, 0.2624, 0.2471], ["O", 0.387, 0.7217, 0.7259], ["O", 0.8548, 0.1362, 0.8622], ["Zn", 0.6325, 0.1242, 0.5983], ["O", 0.5214, 0.2992, 0.1546], ["Zn", 0.3977, 0.8695, 0.3173], ["O", 0.1575, 0.1241, 0.3525], ["Zn", 0.4986, 0.0755, 0.9854], ["O", 0.7462, 0.6199, 0.3708], ["Zn", 0.3633, 0.2938, 0.1988], ["O", 0.4153, 0.0296, 0.2698], ["O", 0.5436, 0.1823, 0.4859], ["O", 0.3463, 0.7856, 0.1982], ["O", 0.399, 0.5795, 0.9593], ["Zn", 0.0346, 0.185, 0.2829], ["N", 0.195, 0.3731, 0.4465], ["Zn", 0.8494, 0.6001, 0.7275], ["O", 0.001, 0.9147, 0.7848], ["O", 0.7676, 0.2478, 0.0853], ["N", 0.0792, 0.4985, 0.2928], ["Ga", 0.8112, 0.1352, 0.1925], ["O", 0.9441, 0.9252, 0.038], ["O", 0.347, 0.0796, 0.9305], ["Zn", 0.2443, 0.6187, 0.6999], ["Zn", 0.4181, 0.177, 0.6061], ["O", 0.3293, 0.1083, 0.5077], ["O", 0.1795, 0.7151, 0.8077], ["Zn", 0.5431, 0.2, 0.7882], ["Zn", 0.1934, 0.8059, 0.1942], ["O", 0.9924, 0.6403, 0.7039], ["O", 0.7673, 0.8532, 0.4379], ["Zn", 0.7422, 0.4063, 0.0799]]}, "run_times": ["r²SCAN and HSE06 on the channel's crystal in our DFT code (4 atoms): 11 s on 16 vCPUs (Intel Xeon).", "melt, quench and vibrations of the glass with PET-MAD, 6 runs (137 atoms): 2,970 to 6,340 s each on 4 vCPUs (AMD EPYC).", "r²SCAN relaxation of the glass in our DFT code, 6 runs (137 atoms): 300 to 869 s each on 16 vCPUs (Intel Xeon).", "levels of the glass in our DFT code, once with HSE06 and twice with dielectric-dependent PBE0, 6 runs (137 atoms): 834 to 1,335 s each on 16 vCPUs (Intel Xeon).", "melt and quench of the insulator on the channel with PET-MAD, 10 runs (329 atoms): 1,541 to 2,357 s each on 16 vCPUs (AMD EPYC).", "r²SCAN relaxation of the stack in our DFT code, 10 runs (419 atoms): 474 to 959 s each on 16 vCPUs (Intel Xeon)."]}